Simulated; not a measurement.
{"property": "hyperfine couplings of a paramagnetic defect, as ESR and ENDOR would see them", "host": "zinc-blende InP", "formula": "InP", "defect": "As on a site of In", "symbol": "As_In", "charge": 1, "spin_S": "1/2", "method": "Every coupling is calculated by DFT, and not measured, in the plane-wave PAW program VASP 6.6.1 (a patched build), with the tensors as in Szász, Hornos, Marsman and Gali (Phys. Rev. B 88, 075202). Each is under its method's name: the screened hybrid HSE06; DD-PBE0, an unscreened hybrid with a share of 1/ε∞ = 0.103 of exact exchange (with ε∞ from r²SCAN in our DFT code); the meta-GGA r²SCAN; or the GGA PBEsol. With less exact exchange a trapped carrier tends to spread further. The cell has 216 sites, on r²SCAN's lattice from our DFT code, with one mean-value k-point, a cutoff of 280 eV and the PAW files As_GW, In and P_GW. The starting structure and the spin came from an earlier search over sites, shapes and spins, in r²SCAN and HSE06 in our DFT code. HSE06 relaxed it at that spin, aiming at forces under 0.05 eV/Å. Each method was then made self-consistent at that one structure and spin, from HSE06's orbitals. To show the one k-point's error, which is probably smaller in the hybrids, PBEsol was also run on a 2×2×2 Monkhorst–Pack mesh. It leaves out the frozen core's polarisation at As, In and P. No quadrupole coupling is given for In, as the field gradient there depends too much on the PAW file or on spin–orbit coupling. The calculation is scalar-relativistic, with no spin–orbit coupling, and so has no g shift and no orbital term. It has no vibrations either. Nuclear spins, moments and abundances are from EasySpin's table, after Stone (IAEA INDC(NDS)-0658 and 0650).", "lab_check": "For nuclei other than transition-metal guests' own, the method passed its check against 73 measured couplings of 45 centres: HSE06's median error in a coupling's size was 7%, with 65 within 30%. DD-PBE0's was 7%, r²SCAN's 10% and PBEsol's 19%. HSE06's median error in 16 measured quadrupole couplings' sizes was 8%, and 58 of 71 centres had the point group of their source's model. Signs weren't checked, and many of the measured values were read from abstracts or from others' tables. Another 8 measured centres have no finished calculation.", "known_error": "In tests in HSE06 on a few centres, the largest coupling of the atom with the most spin changed by up to 7% in a cell twice as large (5 centres, in SiC, AlN, Si₃N₄ and HfO₂), by up to 3% with a higher cutoff and finer grids (9 centres), and by under 1% when relaxed further (10). In the first two of those tests, weaker couplings changed by up to 11% and 6%. All of those were at the Γ point. For five more centres in smaller cells of InGaZnO₄, In₂O₃ and ZnO, three of them at a mean-value point, the higher cutoff and finer grids changed none by over 4%. In narrower gaps the spin reaches further, and the errors are larger: for Se⁺ in Si, in PBEsol, 512 sites on a mesh changed the nearest Si's coupling by about 20%, and a weaker one by over a factor of two. Each PAW file was tested on a few small radicals or free ions, against all-electron X2C in PySCF in the same functional, with the coupling's operator by our own code. Each isotope below has VASP's error in a for the worst test with s-like spin, and for the worst with pure p or d spin, whose a comes from polarisation alone, where there was such a test. Those errors are percentages of the all-electron HSE06 value, and a positive one lies on the side away from zero. With p or d spin, much of r²SCAN's and PBEsol's difference from HSE06 in a is this error in the core's treatment, so b and the atoms' spins compare the functionals more fairly. The field gradients weren't tested in that way. Quadrupole couplings of B, Zn, Ga, Ge and In may be somewhat off. Searching 61 defects again, with three times the random moves, found a lower state at 7 of their 183 stable charges (4%).", "definitions": "Couplings are for H = S·A·I, with the state's whole spin S, and include the sign of the isotope's magnetic moment. The isotropic part a is the contact term. The axial part b is half of the dipolar principal value of largest size, so an axial tensor has a + 2b along its axis and a − b across it. At g = 2, 28.0 MHz splits a line by 1 mT. Vzz is the electric field gradient's principal value of largest size, and η is |Vxx − Vyy|/|Vzz|. In the methods other than HSE06, b and Vzz are from the principal values whose axes lie nearest to HSE06's. An atom's spin is the net spin, in electrons, of all the space that is nearer to it than to any other atom, so a vacancy's is shared among its neighbours. The parts by angular momentum are those within its PAW sphere, which misses much of a diffuse orbital and can take in some of a neighbour's. Places are in Å from the defect's middle. They and the axes are in the Cartesian frame of the primitive cell below. A small v is a vacancy.", "structure_in_HSE06": {"in_words": "One As lies on a 4-fold site of In, with 4 P at 2.45 to 2.47 Å.", "atoms_as_element_x_y_z_spin": ["As 0.00 0.00 0.00 0.05", "P -1.41 1.41 -1.42 0.18", "P 1.42 -1.42 -1.43 0.18", "P 1.42 1.44 1.42 0.18", "P -1.44 -1.42 1.42 0.18"]}, "spin_on_all_atoms_by_element": {"HSE06": {"As": 0.05, "In": 0.1, "P": 0.85}, "DD-PBE0": {"As": 0.06, "In": 0.11, "P": 0.83}, "r²SCAN": {"As": 0.06, "In": 0.08, "P": 0.86}, "PBEsol": {"As": 0.08, "In": 0.13, "P": 0.79}, "PBEsol on the mesh": {"As": 0.08, "In": 0.12, "P": 0.79}}, "isotopes": {"⁷⁵As": {"I": "3/2", "γ/2π_MHz/T": 7.315, "Q_barn": 0.314, "natural_abundance_percent": 100.0, "tests_on_radicals": {"with s-like spin": {"all_electron_a_in_HSE06_MHz": 1127, "VASP's_error_percent": {"HSE06": 2, "r²SCAN": -3, "PBEsol": 3}}, "with pure p spin": {"all_electron_a_in_HSE06_MHz": -25.0, "VASP's_error_percent": {"HSE06": 43, "r²SCAN": 218, "PBEsol": -30}}, "VASP's_error_in_b_in_HSE06_percent": 1}}, "³¹P": {"I": "1/2", "γ/2π_MHz/T": 17.251, "natural_abundance_percent": 100.0, "tests_on_radicals": {"with s-like spin": {"all_electron_a_in_HSE06_MHz": 1159, "VASP's_error_percent": {"HSE06": 2, "r²SCAN": -4, "PBEsol": 3}}, "with pure p spin": {"all_electron_a_in_HSE06_MHz": 131, "VASP's_error_percent": {"HSE06": 14, "r²SCAN": -21, "PBEsol": 31}}, "VASP's_error_in_b_in_HSE06_percent": -1}}, "¹¹⁵In": {"I": "9/2", "γ/2π_MHz/T": 9.386, "Q_barn": 0.77, "natural_abundance_percent": 95.71, "tests_on_radicals": {"with s-like spin": {"all_electron_a_in_HSE06_MHz": 3007, "VASP's_error_percent": {"HSE06": -1, "r²SCAN": 1, "PBEsol": 4}}, "with pure p spin": {"all_electron_a_in_HSE06_MHz": -489, "VASP's_error_percent": {"HSE06": 8, "r²SCAN": 53, "PBEsol": 2}}, "VASP's_error_in_b_in_HSE06_percent": 2}}}, "about_the_shells": "No symmetry was imposed on the runs. The approximate point group has those of the crystal's operations that keep the nearby atoms within 0.07 Å (0.2 Å in a flexible network, if its bonds match), and the main spins and their couplings within 15%, in HSE06 or on a mesh if one was run. Spins and tensors are averaged over it, since the supercell and its k-point often have less symmetry than the defect. Where they split like nuclei by more than that, the group found is too low. A shell is the nuclei of one element that lie about as far from the defect's middle and whose principal values match within about 5% of the largest, by symmetry or by chance. Its values are their mean, and its place, neighbours and axis are those of one of them. Only the defect's own atoms, those with the most spin and the most strongly coupled are given, and none that lies nearly as close to the defect's image in the next cell. The values are for one frozen structure, whose spin can be gathered on fewer atoms than ESR finds. A real centre that hops or tunnels between like distortions shows their average, and one on another of the host's sites may differ.", "approximate_point_group": "Td", "shells": [{"nucleus": "⁷⁵As", "count": 1, "role": "the defect's own", "place_Å": "0.00 0.00 0.00", "from_the_nearest_atom_with_the_most_spin_Å": 2.45, "neighbours": "4 P at 2.45 to 2.47 Å", "spin_on_each_atom": {"HSE06": 0.046, "DD-PBE0": 0.064, "r²SCAN": 0.057, "PBEsol": 0.084, "PBEsol on the mesh": 0.084}, "spin_in_its_sphere_in_HSE06": {"s": 0.126, "p": -0.048, "d": 0.001}, "isotropic_a_MHz": {"HSE06": 3176, "DD-PBE0": 2933, "r²SCAN": 3013, "PBEsol": 2636, "PBEsol on the mesh": 2651}, "axial_b_MHz": {"HSE06": 0.0, "DD-PBE0": 0.0, "r²SCAN": 0.0, "PBEsol": 0.0, "PBEsol on the mesh": 0.0}, "principal_values_in_HSE06_MHz": [3176, 3176, 3176], "quadrupole_coupling_eQVzz/h_MHz": {"HSE06": 0.0, "DD-PBE0": 0.0, "r²SCAN": 0.0, "PBEsol": 0.0, "PBEsol on the mesh": 0.0}}, {"nucleus": "³¹P", "count": 4, "role": "the one with the most spin in HSE06", "place_Å": "-1.44 -1.42 1.42", "neighbours": "1 As at 2.47 Å and 3 In at 2.60 Å", "spin_on_each_atom": {"HSE06": 0.177, "DD-PBE0": 0.166, "r²SCAN": 0.177, "PBEsol": 0.151, "PBEsol on the mesh": 0.151}, "spin_in_its_sphere_in_HSE06": {"s": 0.013, "p": 0.088}, "isotropic_a_MHz": {"HSE06": 238, "DD-PBE0": 212, "r²SCAN": 245, "PBEsol": 199, "PBEsol on the mesh": 199}, "axial_b_MHz": {"HSE06": 55.7, "DD-PBE0": 52.5, "r²SCAN": 53.8, "PBEsol": 46.9, "PBEsol on the mesh": 47.2}, "principal_values_in_HSE06_MHz": [349, 182, 182], "axis_of_b_in_HSE06": "-0.58 -0.58 0.58"}, {"nucleus": "³¹P", "count": 12, "place_Å": "-4.42 -1.47 4.42", "from_the_nearest_atom_with_the_most_spin_Å": 4.23, "neighbours": "4 In at 2.56 to 2.57 Å", "spin_on_each_atom": {"HSE06": 0.011, "DD-PBE0": 0.011, "r²SCAN": 0.011, "PBEsol": 0.011, "PBEsol on the mesh": 0.011}, "spin_in_its_sphere_in_HSE06": {"s": 0.001, "p": 0.005}, "isotropic_a_MHz": {"HSE06": 20.5, "DD-PBE0": 19.3, "r²SCAN": 21.4, "PBEsol": 19.9, "PBEsol on the mesh": 19.6}, "axial_b_MHz": {"HSE06": 3.4, "DD-PBE0": 3.52, "r²SCAN": 3.52, "PBEsol": 3.55, "PBEsol on the mesh": 3.59}, "principal_values_in_HSE06_MHz": [27.3, 17.3, 17.0], "axis_of_b_in_HSE06": "-0.65 -0.39 0.65"}, {"nucleus": "¹¹⁵In", "count": 12, "place_Å": "5.90 -5.90 0.00", "from_the_nearest_atom_with_the_most_spin_Å": 6.5, "neighbours": "4 P at 2.56 to 2.57 Å", "spin_on_each_atom": {"HSE06": 0.002, "DD-PBE0": 0.003, "r²SCAN": 0.002, "PBEsol": 0.003, "PBEsol on the mesh": 0.003}, "spin_in_its_sphere_in_HSE06": {"p": 0.002}, "isotropic_a_MHz": {"HSE06": 16.2, "DD-PBE0": 17.1, "r²SCAN": 16.8, "PBEsol": 20.2, "PBEsol on the mesh": 20.6}, "axial_b_MHz": {"HSE06": 1.0, "DD-PBE0": 1.02, "r²SCAN": 1.05, "PBEsol": 1.04, "PBEsol on the mesh": 1.03}, "principal_values_in_HSE06_MHz": [18.2, 15.2, 15.2], "axis_of_b_in_HSE06": "0.50 -0.50 0.71"}, {"nucleus": "¹¹⁵In", "count": 12, "place_Å": "2.95 -0.03 2.95", "from_the_nearest_atom_with_the_most_spin_Å": 2.61, "neighbours": "4 P at 2.55 to 2.61 Å", "spin_on_each_atom": {"HSE06": 0.006, "DD-PBE0": 0.006, "r²SCAN": 0.004, "PBEsol": 0.007, "PBEsol on the mesh": 0.007}, "spin_in_its_sphere_in_HSE06": {"d": 0.003}, "isotropic_a_MHz": {"HSE06": -10.9, "DD-PBE0": -7.2, "r²SCAN": -13.8, "PBEsol": -3.22, "PBEsol on the mesh": -4.28}, "axial_b_MHz": {"HSE06": 1.57, "DD-PBE0": 1.53, "r²SCAN": 1.28, "PBEsol": 1.5, "PBEsol on the mesh": 1.49}, "principal_values_in_HSE06_MHz": [-13.4, -11.5, -7.72], "axis_of_b_in_HSE06": "-0.16 0.97 -0.16"}, {"nucleus": "¹¹⁵In", "count": 6, "place_Å": "0.00 0.00 5.92", "from_the_nearest_atom_with_the_most_spin_Å": 4.93, "neighbours": "4 P at 2.55 to 2.56 Å", "spin_on_each_atom": {"HSE06": 0.0, "DD-PBE0": 0.0, "r²SCAN": 0.0, "PBEsol": 0.0, "PBEsol on the mesh": 0.0}, "isotropic_a_MHz": {"HSE06": 4.09, "DD-PBE0": 4.58, "r²SCAN": 4.29, "PBEsol": 5.67, "PBEsol on the mesh": 6.04}, "axial_b_MHz": {"HSE06": 0.12, "DD-PBE0": 0.13, "r²SCAN": 0.12, "PBEsol": 0.14, "PBEsol on the mesh": 0.14}, "principal_values_in_HSE06_MHz": [4.34, 4.01, 3.92], "axis_of_b_in_HSE06": "0.00 0.00 1.00"}, {"nucleus": "¹¹⁵In", "count": 12, "place_Å": "5.91 2.95 2.95", "from_the_nearest_atom_with_the_most_spin_Å": 4.97, "neighbours": "4 P at 2.56 Å", "spin_on_each_atom": {"HSE06": 0.0, "DD-PBE0": 0.0, "r²SCAN": 0.0, "PBEsol": 0.0, "PBEsol on the mesh": 0.0}, "isotropic_a_MHz": {"HSE06": -3.92, "DD-PBE0": -3.67, "r²SCAN": -3.99, "PBEsol": -3.51, "PBEsol on the mesh": -3.43}, "axial_b_MHz": {"HSE06": -0.12, "DD-PBE0": -0.12, "r²SCAN": -0.18, "PBEsol": -0.12, "PBEsol on the mesh": -0.12}, "principal_values_in_HSE06_MHz": [-4.17, -3.83, -3.76], "axis_of_b_in_HSE06": "0.00 -0.71 0.71"}, {"nucleus": "¹¹⁵In", "count": 12, "place_Å": "2.96 -5.91 2.96", "from_the_nearest_atom_with_the_most_spin_Å": 6.47, "neighbours": "4 P at 2.55 to 2.56 Å", "spin_on_each_atom": {"HSE06": 0.0, "DD-PBE0": 0.0, "r²SCAN": 0.0, "PBEsol": 0.0, "PBEsol on the mesh": 0.0}, "isotropic_a_MHz": {"HSE06": -2.53, "DD-PBE0": -2.33, "r²SCAN": -3.02, "PBEsol": -2.01, "PBEsol on the mesh": -1.97}, "axial_b_MHz": {"HSE06": -0.16, "DD-PBE0": -0.14, "r²SCAN": -0.19, "PBEsol": -0.13, "PBEsol on the mesh": -0.13}, "principal_values_in_HSE06_MHz": [-2.85, -2.38, -2.36], "axis_of_b_in_HSE06": "0.65 -0.39 0.65"}], "agreement_between_methods": {"about": "Each is against HSE06. The overlap is 1 − Σ|s − s′|/Σ(|s| + |s′|) over all atoms, and is 1 where their spins are the same. The counts and the mean are over the shells above that have a principal value of 5 MHz or more in HSE06, and the mean is of the changes' sizes, in the principal value whose axis lies nearest to that of HSE06's largest.", "DD-PBE0": {"overlap_of_the_atoms'_spins": 0.96, "shells_with_the_same_sign_of_a": "5 of 5", "same_strongest_shell": true, "mean_change_in_the_largest_principal_value_percent": 11}, "r²SCAN": {"overlap_of_the_atoms'_spins": 0.98, "shells_with_the_same_sign_of_a": "5 of 5", "same_strongest_shell": true, "mean_change_in_the_largest_principal_value_percent": 7}, "PBEsol": {"overlap_of_the_atoms'_spins": 0.9, "shells_with_the_same_sign_of_a": "5 of 5", "same_strongest_shell": true, "mean_change_in_the_largest_principal_value_percent": 24}}, "host_crystal": {"space_group": "F-43m", "primitive_cell_Å": ["2.9534 -2.9534 0.0000", "-2.9534 0.0000 -2.9533", "2.9534 2.9534 0.0000"], "supercell_matrix": [[-3, -6, -3], [-3, 0, 3], [-3, 0, -3]], "nearest_image_Å": 17.7}, "run_times": ["a rough start in PBEsol or PBEsol+U, an HSE06 relaxation, and the couplings in HSE06 and then in the three other methods, and in PBEsol on a mesh, in VASP (216 atoms): 9,587 s on 32 vCPUs (AMD EPYC)."]}